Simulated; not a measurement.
{"formula": "Ga2SeS2", "space_group": "Cc", "property": "band gap under pressure", "method": {"name": "r²SCAN, from cells of slightly less and more volume with the shape and atoms relaxed, at 0 K", "program": "dft", "known_error": "In our tests of r²SCAN on nine mostly stiff crystals without moments, the gap's dE/d ln V was on average 1.0 eV from the measured one and its dE/dP 7 meV per GPa, though a soft crystal's error per GPa can be many times that."}, "notes": ["The remaining notes are on the crystal's structure and ground state.", "The gap in r²SCAN is typically 20 to 30% too narrow, by our tests."], "structure": {"cell": {"a": 11.507, "b": 6.464, "c": 7.209, "beta": 120.71}, "sites": [["Ga", "4a", 0, 0.0683, 0], ["Ga", "4a", 0.1542, 0.4038, 0.4856], ["Se", "4a", 0.3587, 0.3903, 0.1086], ["S", "4a", 0.0302, 0.4137, 0.1095], ["S", "4a", 0.1968, 0.0879, 0.6202]], "relaxed_in": "r²SCAN", "starting_structure": "a calculated one from the Open Quantum Materials Database"}, "values": {"gap_slope_with_pressure_meV_per_GPa": 70.3, "gap_slope_with_log_volume_eV": -2.51, "least_direct_gap_slope_with_log_volume_eV": -2.51, "hydrostatic_bulk_modulus_GPa": 35.7}, "ground_state": {"method": "r²SCAN", "program": "dft", "energy_above_hull_meV_per_atom": 10, "band_gap_eV": 2.13, "magnetic_order": "none"}, "notes_on_the_results": {"notes": ["With 2% less and more volume (steps of 0.02 in ln V), and the shape and atoms relaxed, the pressure changes by +0.75 and −0.67 GPa, which is a bulk modulus of 35.7 GPa. Each 1% of volume changes a by 0.50%, b by 0.26% and c by 0.24%, and the angles too.", "The r²SCAN gap changes by +50 meV when squeezed and by −50 meV when stretched, so dE/d ln V is −2.51 eV and dE/dP is 70.3 meV per GPa.", "The gap stays direct, so the least direct gap has nearly the same slope.", "The remaining notes are on the crystal's structure and ground state.", "The crystal lies 10 meV per atom above another structure of this formula, one built by analogy with a form of Ga₂TeS₂, in space group I4_1md."]}, "run_times": {"this_property": ["r²SCAN relaxation in a fixed cell, 7 runs (10 atoms, 180 k-points): from 15 s (1 step) to 43 s (6 steps) on 16 vCPUs (Intel Xeon), summing to 3.5 min.", "r²SCAN single point with band energies, 3 runs (10 atoms, 48 k-points, bands at 59 k-points): 34 to 36 s each on 4 vCPUs (Intel Xeon), summing to 1.8 min.", "Together these used 63 vCPU-minutes."]}}